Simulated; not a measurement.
{"formula": "NaTeBr4", "space_group": "Cccm", "property": "band gap", "method": {"name": "HSE06, without phonons or spin–orbit coupling, but for the values that name the coupling", "program": "dft", "known_error": "In our tests HSE06 closed several narrow gaps, of up to 0.3 eV, and an optical one of 0.75 eV. A zero can also be false where the real crystal has a lower symmetry."}, "notes": ["The calculation keeps the crystal's symmetry, so it could miss a gap that needs orbitals or charges to order, or atoms to pair."], "caution": "The crystal's structure or ground state is in some doubt; see the notes after the results.", "structure": {"cell": {"a": 7.995, "b": 11.521, "c": 8.18}, "sites": [["Na", "4a", 0, 0, 0.25], ["Te", "4e", 0.25, 0.25, 0], ["Br", "8h", 0, 0.2528, 0.25], ["Br", "8l", 0.2435, 0.4849, 0]], "relaxed_in": "r²SCAN+rVV10", "starting_structure": "a calculated one from the Alexandria database"}, "values": {"band_gap_eV": 0.0, "band_gap_with_spin_orbit_eV": 0.0}, "ground_state": {"method": "r²SCAN+rVV10", "program": "dft", "energy_above_hull_meV_per_atom": 47, "band_gap_eV": 0.0, "band_gap_with_spin_orbit_eV": 0.0, "magnetic_order": "none"}, "notes_on_the_results": {"notes": ["When HSE06 is made self-consistent with spin–orbit coupling, there is still no gap.", "The remaining notes are on the crystal's structure and ground state.", "In our runs, under 1% of the halogen-rich crystals that began from a measured structure were metals without moments. So the real crystal may distort, split its valences or take moments, and have a gap, though HSE06 seldom opened one in such a metal's own structure."]}, "run_times": {"this_property": ["HSE06 single point with band energies (12 atoms, 48 k-points, bands at 6 k-points): 3.8 min on 16 vCPUs (Intel Xeon).", "r²SCAN+SOC single point with band energies (12 atoms, 72 k-points, with a search for the band edges over many further k-points): 18 s on 16 vCPUs (Intel Xeon).", "HSE06+SOC single point with band energies (12 atoms, 48 k-points, bands at 1 k-point): 2.1 min on 32 vCPUs (Intel Xeon).", "r²SCAN single point (12 atoms, 36 k-points): 12 s on 4 vCPUs (Intel Xeon).", "r²SCAN single point (12 atoms, 288 k-points): 7 s on 16 vCPUs (AMD EPYC).", "r²SCAN single point with band energies (12 atoms, 128 k-points, bands at 108 k-points): 11 s on 16 vCPUs (Intel Xeon).", "Together these used 2.3 vCPU-hours."]}}